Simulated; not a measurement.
{"formula": "PbSe2", "space_group": "Pa-3", "property": "spin–orbit splittings at the band edges", "method": {"name": "r²SCAN with spin–orbit coupling", "program": "dft", "known_error": "In our tests on 11 semiconductors with no atom heavier than tellurium, r²SCAN's split-off energies were typically 5% under the measured ones (in Carrier and Wei, arXiv:cond-mat/0403409), while its gaps are usually too narrow, and its spin splittings have had only one test against measurement (Sakano et al., arXiv:1205.3005)."}, "notes": ["The bands, and so the gap, were made self-consistent with spin–orbit coupling, with no atom moved.", "The crystal has an inversion, which with time reversal keeps every level twofold, so no band's spins are split.", "The remaining notes are on the crystal's structure and ground state.", "The ground state's two gaps alone don't show whether spin–orbit coupling has inverted the bands.", "Without spin–orbit coupling, the gap in r²SCAN+rVV10 of a compound of Pb, Bi or Po can be far wider than the real one, as it is in PbTe and Bi₂Te₃.", "With spin–orbit coupling a gap in r²SCAN+rVV10 is usually too narrow, unless the bands are inverted, so it needn't be nearer the real one than the gap without."], "caution": "Some of these results are doubtful; see the notes after them.", "values": {"r²SCAN_gap_without_the_coupling_eV": 0.57, "r²SCAN_gap_with_the_coupling_eV": 0.12, "valence_top_at": "Γ", "conduction_bottom_at": "Γ", "valence_split_off_energy_eV": 0.23, "valence_spin_splitting_meV": 0, "valence_spin_splitting_coefficient_α_eV_Å": 0, "conduction_spin_splitting_meV": 0, "conduction_spin_splitting_coefficient_α_eV_Å": 0}, "structure": {"cell": {"a": 7.179}, "sites": [["Pb", "4a", 0, 0, 0], ["Se", "8c", 0.4048, 0.4048, 0.4048]], "relaxed_in": "r²SCAN+rVV10", "starting_structure": "a calculated one from the Open Quantum Materials Database"}, "ground_state": {"method": "r²SCAN+rVV10", "program": "dft", "energy_above_hull_meV_per_atom": 67, "magnetic_order": "none"}, "notes_on_the_results": {"notes": ["In so narrow a gap the coupling may have inverted the bands, which this calculation doesn't check.", "Without the coupling, the valence edge at Γ is a threefold level. With it, the edge there is fourfold, counting spins, and a twofold level lies 232 meV lower, which is the split-off energy.", "Without the coupling, the conduction edge isn't a threefold level that lies clear of the other bands, so it gets no split-off energy.", "The remaining notes are on the crystal's structure and ground state.", "Another structure of this formula, one from the Materials Project in space group I4/mcm, lies 37 meV per atom below the crystal."]}, "run_times": {"this_property": ["r²SCAN single point, 2 runs (12 atoms): 8 s (32 k-points) and 10 s (108 k-points) on 4 vCPUs (AMD EPYC).", "r²SCAN single point with band energies, 3 runs (12 atoms, 54 k-points): from 10 s (bands at 7 k-points) to 17 s (bands at 36 k-points) on 4 vCPUs (AMD EPYC), summing to 40 s.", "r²SCAN+SOC single point with band energies (12 atoms, 54 k-points, with a search for the band edges over many further k-points): 15 s on 16 vCPUs (AMD EPYC).", "Together these used 7.9 vCPU-minutes."]}}